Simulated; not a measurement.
{"formula": "KTlSe3", "space_group": "Cmc2_1", "property": "electric field gradients and quadrupole couplings", "method": {"name": "r²SCAN+rVV10", "program": "dft", "known_error": "In our tests on 74 crystals, 83 quadrupole couplings of various elements lay typically 10% from the measured ones, and within 25% four times in five, though small ones can be far off."}, "notes": ["The gradients are for atoms at rest. Vzz is the tensor's principal value of largest size. A coupling is the size of eQVzz/h, for the isotope's tabulated quadrupole moment Q (Stone, IAEA, INDC(NDS)-0833, 2021). A site's number counts its element's sites in the structure's order.", "Spin–orbit coupling is left out, which can move the gradients at and beside Tl. In our tests it moved some heavy elements' by next to nothing, and Bi's in Bi₂Se₃ by over half.", "We haven't compared a gradient at Tl with measurement, so the known error doesn't cover it.", "The remaining notes are on the crystal's structure and ground state.", "Without spin–orbit coupling, a narrow gap in r²SCAN+rVV10 of a compound of Sb, Te, Hg or Tl can be too wide as well as too narrow.", "With spin–orbit coupling a gap in r²SCAN+rVV10 is usually too narrow, so it needn't be nearer the real one than the gap without."], "structure": {"cell": {"a": 7.554, "b": 10.294, "c": 7.491}, "sites": [["K", "4a", 0, 0.0964, 0], ["Tl", "4a", 0, 0.4228, 0.1972], ["Se", "4a", 0, 0.217, 0.5644], ["Se", "8b", 0.2438, 0.1598, 0.3741]], "relaxed_in": "r²SCAN+rVV10", "starting_structure": "a calculated one, made by putting other elements into a structure from the Materials Project or the Crystallography Open Database and relaxing it with the learned potential PET-OMat"}, "values": {"sites": {"K": {"Vzz_1e21_V_per_m2": -0.77, "asymmetry": 0.02, "Vzz_axis": "towards a neighbouring Se", "isotope": "39K", "quadrupole_coupling_size_MHz": 1.13, "highest_NQR_line_MHz": 0.564}, "Tl": {"Vzz_1e21_V_per_m2": 13.1, "asymmetry": 0.65}, "Se1": {"Vzz_1e21_V_per_m2": -59.6, "asymmetry": 0.28}, "Se2": {"Vzz_1e21_V_per_m2": 54.4, "asymmetry": 0.18}}}, "ground_state": {"method": "r²SCAN+rVV10", "program": "dft", "energy_above_hull_meV_per_atom": 22, "magnetic_order": "none"}, "notes_on_the_results": {"notes": ["Among the atoms of K, Vzz lies along 2 different directions."]}, "run_times": {"this_property": ["r²SCAN+rVV10 single point with electric field gradients (10 atoms, 128 k-points): 44 s on 4 vCPUs (Intel Xeon)."]}}